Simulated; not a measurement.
{"formula": "YPO4", "space_group": "I4_1/amd", "property": "the optical frequencies, with the atoms that move in each", "method": {"name": "lattice dynamics at Γ, starting from the crystal as relaxed in rev-vdW-DF2", "program": "VASP 6.6.1", "run_in": "rev-vdW-DF2", "as_run": ["VASP calculated the vibrations at Γ from displacements in rev-vdW-DF2, for the relaxed crystal."], "in_general": "The harmonic frequencies at the zone centre of the primitive cell are calculated in the ground state's own method and magnetic order, for a metal or an insulator. They leave out the longitudinal shift, anharmonicity and the rest of the zone, so they can't show that a crystal is stable. Against 15 or more crystals' measurements, r²SCAN's and HSE06's highest frequency was typically 2 or 3% off, more if soft. Our DFT code gives the force constants, or VASP the forces on displaced atoms, from which our own scripts take them. The scripts impose the crystal's symmetry and the acoustic sum rule, and find the modes."}, "notes": ["VASP calculated the vibrations at Γ from displacements in rev-vdW-DF2, for the relaxed crystal."], "values": {"lowest_optical_vibration_at_Γ_in_cm⁻¹": 107, "highest_vibration_at_Γ_without_the_longitudinal_shift_in_cm⁻¹": 1022}, "structure": {"origin_choice": 2, "cell": {"a": 6.911, "c": 6.047}, "sites": [["Y", "4a", 0, 0.75, 0.125], ["P", "4b", 0, 0.25, 0.375], ["O", "16h", 0, 0.0746, 0.2146]], "relaxed_in": "rev-vdW-DF2", "starting_structure": "a measured one from the Crystallography Open Database"}, "notes_on_the_results": {"notes": ["Optical vibrations at Γ in cm⁻¹, each with the element that has the largest share of its kinetic energy: 107 (100% O), 149 (×2, 54% O), 179 (84% Y), 200 (×2, 58% Y), 218 (×2, 46% Y), 222 (100% O), 290 (×2, 68% O), 291 (49% Y), 303 (61% O), 310 (100% O), 326 (×2, 93% O), 394 (100% O), 462 (100% O), 491 (×2, 71% O), 531 (100% O), 549 (×2, 77% O), 608 (65% O), 627 (70% O), 945 (100% O), 954 (×2, 59% O), 959 (100% O), 984 (×2, 59% O), 1021 (60% O), 1022 (55% O). In a polar crystal these are the transverse frequencies.", "Each element's frequency in cm⁻¹, if one of its atoms moved in every primitive cell, all in step, with the other atoms held, as a root mean square over sites and directions: Y 203, P 708 and O 572. The root mean square of all the frequencies at Γ, with the three acoustic ones as zero, is 556 cm⁻¹."]}, "run_times": {"this_calculation": ["VASP, rev-vdW-DF2 forces in one displaced cell for Γ phonons, 12 runs (12 atoms, 4×4×4 k-mesh): 66 s to 2.7 min each on 16 vCPUs, summing to 21 min."]}}